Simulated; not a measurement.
{"property": "how strain changes a hop's barrier", "host": "fcc Rh", "formula": "Rh", "defect": "Re on a site of Rh paired with a vacancy of Rh", "symbol": "Re_Rh–v_Rh", "method": "Plane-wave PAW DFT, in a supercell of 108 sites with 4×4×4 k-points, Methfessel–Paxton smearing of 0.2 eV and the defect's own symmetry, at 0 K and without vibrations, dispersion or spin–orbit coupling. The starts are the lowest form and the highest saddle of the lowest path for long-range travel that a search with elastic bands had found in r²SCAN, without strain and with an older build. That path keeps the vacancy within 3.9 Å of the guest. PBEsol relaxed the atoms to 0.005 eV/Å without strain, and to 0.01 at each strain of the series. The saddle, to twice those forces, came from a minimum-mode search on 2×2×2 k-points that tested its curvature and order once but not its ends, and was mostly followed by relaxations across that mode and our own Newton steps along it. r²SCAN and RPBE each moved the atoms again, without strain. Each method has its own lattice and elastic constants, and its cutoff's middle is 390 eV in PBEsol, 450 eV in r²SCAN and 390 eV in RPBE. Each relaxed cell was searched for lower electronic states of that symmetry. A strained one starts from the unstrained structure and magnetic order, so another form may come lower under strain. Dipoles come from the stress less the perfect supercell's, averaged over the defect's own symmetry.", "known_error": "This kind missed its check against measurements. The main methods missed five measured migration volumes, all small and four of them in metals, by 93% of their mean size on average, and one in its sign. PBEsol came within 15% on average of ten activation volumes of diffusion in Cu, Ag, Au and Al, but those are mostly the vacancy's formation. Five interstitials' anisotropies at rest in bcc metals came within 4% on average, though four were measured only as one range. No compound or saddle's anisotropy was checked. The k-mesh suits the barrier and the migration volume, in which its error mostly cancels, but is coarse for each state's own relaxation volume and dipole. ", "definitions": "Strain and stress are positive in tension. The conventional cell's a lies along x and its b in the plane of x and y, and tensors are listed as xx, yy, zz, yz, xz and xy. The elastic dipole is minus the formation energy's slope in the strain, with the atoms' chemical potentials fixed. The relaxation volume is that energy's slope in the pressure, where 1 Å³ is 6.24 meV/GPa. It's the crystal's change of volume at a fixed number of sites. An atom's listed neighbours are only its nearest, and may leave out bonds that are over about a tenth longer. So these volumes and the series leave out the new site that a vacancy's atom may take elsewhere, which its formation volume and enthalpy would include. The barrier is the saddle's energy over the lowest form's, which needn't lie beside it, and leaves out the defect's formation. The migration dipole is the saddle's less the mean over the lowest form's orientations, and a positive migration volume means that pressure raises the barrier. Under biaxial strain the crystal is a film on the named plane with a free face, and under uniaxial stress a bar along the named direction with free sides, both by linear elasticity. Slopes are for the printed orientation under each equivalent plane or direction. The series takes at each sign the one that lowers the energy most, as if the defect could turn, and does so for the form and the saddle separately, so it gives the easiest copy of this hop, which needn't be enough for long-range travel. The barrier's slopes hold only while a strain splits the lowest form's orientations by less than kT.", "notes": ["Another form lay within 0.15 eV of the lowest, and could fall below it under strain.", "At some strains the program doubted the state or energy of the saddle (replaced_spins)."], "host_crystal": {"space_group": "Fm-3m", "a_b_c_Å": {"PBEsol": [3.78, 3.78, 3.78], "r²SCAN": [3.8, 3.8, 3.8], "RPBE": [3.853, 3.853, 3.853]}, "volume_per_atom_Å3": {"PBEsol": 13.5, "r²SCAN": 13.72, "RPBE": 14.3}, "bulk_modulus_GPa": {"PBEsol": 296, "r²SCAN": 282, "RPBE": 239}, "elastic_constants_in_PBEsol_GPa": {"C11": 473, "C12": 208, "C44": 214}}, "lowest_form": {"structure_in_PBEsol": {"point_group_within_0.04_Å": "4mm", "in_words": "One Re has 12 Rh at 2.64 to 2.67 Å, and lies on a site of Rh, which in the perfect crystal has 12 neighbours at a mean 2.67 Å. A site of Rh, which in the perfect crystal has 12 neighbours at a mean 2.67 Å, is empty, with 12 Rh at 2.63 to 2.64 Å from its middle.", "nearest_atoms_Å": ["Re 1.88 0.00 0.00", "Rh 0.00 1.85 0.00", "Rh 0.00 0.00 1.85", "Rh -3.74 1.86 0.00", "Rh -3.74 0.00 1.86", "Rh -1.88 1.86 1.86", "Rh 0.00 -1.85 0.00", "Rh 0.00 0.00 -1.85", "Rh -3.74 -1.86 0.00", "Rh -1.88 -1.86 1.86", "Rh -3.74 0.00 -1.86", "Rh -1.88 1.86 -1.86", "Rh -1.88 -1.86 -1.86", "Rh 1.89 1.87 1.87", "Rh 1.89 -1.87 1.87", "Rh 1.89 1.87 -1.87", "Rh 1.89 -1.87 -1.87", "Rh 3.78 1.88 0.00", "Rh 3.78 0.00 1.88", "Rh 3.78 -1.88 0.00"]}, "Bader_charges_and_volumes_in_PBEsol": "Re +0.62 e and 13.4 Å³", "elastic_dipole_eV": {"PBEsol": [-7.2, -7.3, -7.3, 0.0, 0.0, 0.0], "r²SCAN": [-7.4, -7.3, -7.3, 0.0, 0.0, 0.0], "RPBE": [-6.5, -6.5, -6.5, 0.0, 0.0, 0.0]}, "relaxation_volume_Å3": {"PBEsol": -3.9, "r²SCAN": -4.2, "RPBE": -4.4}}, "saddle": {"structure_in_PBEsol": {"point_group_within_0.04_Å": "mmm", "in_words": "One Re lies between the sites, with 4 Rh at 2.42 Å. A site of Rh, which in the perfect crystal has 12 neighbours at a mean 2.67 Å, is empty, with 11 Rh at 2.56 to 2.77 Å from its middle. A second has the same distances.", "nearest_atoms_Å": ["Re 0.00 0.00 0.00", "Rh 0.96 -0.96 2.00", "Rh -0.96 0.96 2.00", "Rh 0.96 -0.96 -2.00", "Rh -0.96 0.96 -2.00", "Rh -2.75 0.88 0.00", "Rh -0.88 2.75 0.00", "Rh 2.75 -0.88 0.00", "Rh 0.88 -2.75 0.00", "Rh -2.82 -0.96 1.88", "Rh 0.96 2.82 1.88", "Rh 2.82 2.82 0.00", "Rh -2.82 -2.82 0.00", "Rh 2.82 0.96 1.88", "Rh -0.96 -2.82 1.88", "Rh -2.82 -0.96 -1.88", "Rh 0.96 2.82 -1.88", "Rh 2.82 0.96 -1.88", "Rh -0.96 -2.82 -1.88"]}, "change_in_the_cell's_moment_μB": {"PBEsol": 0.0, "r²SCAN": 1.1, "RPBE": 0.8}, "guest's_moment_μB": {"PBEsol": 0.0, "r²SCAN": 0.9, "RPBE": 0.7}, "Bader_charges_and_volumes_in_PBEsol": "Re +0.65 e and 16.5 Å³", "elastic_dipole_eV": {"PBEsol": [-6.7, -6.7, 5.5, 0.0, 0.0, 1.5], "r²SCAN": [-6.0, -6.0, 6.3, 0.0, 0.0, 2.4], "RPBE": [-5.7, -5.7, 5.5, 0.0, 0.0, 2.1]}, "relaxation_volume_Å3": {"PBEsol": -1.4, "r²SCAN": -1.1, "RPBE": -1.3}}, "hop": {"largest_moves_between_its_ends": "Re by (1.9, 1.9, 0.0) Å", "barrier_eV": {"PBEsol": 2.73, "r²SCAN": 2.58, "RPBE": 2.47}, "migration_dipole_eV": {"PBEsol": [0.6, 0.6, 12.8, 0.0, 0.0, 1.5], "r²SCAN": [1.4, 1.4, 13.7, 0.0, 0.0, 2.4], "RPBE": [0.9, 0.9, 12.0, 0.0, 0.0, 2.1]}, "migration_volume_Å3": {"PBEsol": 2.5, "r²SCAN": 3.1, "RPBE": 3.1}, "slopes_of_the_barrier": {"meV_per_%_of_biaxial_strain": {"(1 1 1), (1 1 -1)": {"PBEsol": -53, "r²SCAN": -56, "RPBE": -47}, "(1 -1 -1), (1 -1 1)": {"PBEsol": -83, "r²SCAN": -104, "RPBE": -89}}, "meV_per_%_of_strain_under_uniaxial_stress": {"[1 0 0], [0 1 0]": {"PBEsol": 35, "r²SCAN": 32, "RPBE": 30}, "[0 0 1]": {"PBEsol": -124, "r²SCAN": -128, "RPBE": -115}}}, "classical_rates_with_an_assumed_prefactor_of_1e13_per_s": {"at_400_°C": {"log10_of_hops_per_s": {"PBEsol": -7.5, "r²SCAN": -6.3, "RPBE": -5.5}, "factor_at_1_GPa_of_pressure": {"PBEsol": 0.76, "r²SCAN": 0.72, "RPBE": 0.72}, "range_of_the_methods_in_decades": 1.9}}}, "agreement_of_the_methods": "Each of the defect's volumes and slopes has 3 methods. Of the 7 that aren't close to zero, they agree on every sign, and their range is a median 16% of the largest size.", "series_in_PBEsol": {"hydrostatic_pressure": {"volume_change_%": [-1.5, 0.0, 1.5], "pressure_GPa": [4.63, 0.0, -4.26], "lowest_form": {"mean_distance_from_Re_to_its_12_nearest_Rh_Å": [2.641, 2.653, 2.664], "mean_distance_from_an_empty_site_of_Rh_to_its_neighbours_Å": [2.618, 2.635, 2.652]}, "saddle": {"mean_distance_from_Re_to_its_4_nearest_Rh_Å": [2.41, 2.42, 2.429], "mean_distance_from_an_empty_site_of_Rh_to_its_neighbours_less_any_that_has_left_its_site_Å": [2.663, 2.677, 2.692]}, "barrier_eV": [2.802, 2.732, 2.663]}, "biaxial_strain_on_(1 1 1)_unless_another_is_named": {"strain_%": [-2.0, -1.0, 0.0, 1.0, 2.0], "stress_GPa": [-14.8, -6.96, 0.0, 6.14, 11.53], "volume_change_per_unit_strain": 1.47, "lowest_form": {"mean_distance_from_Re_to_its_12_nearest_Rh_Å": [2.63, 2.642, 2.653, 2.664, 2.674], "mean_distance_from_an_empty_site_of_Rh_to_its_neighbours_Å": [2.603, 2.619, 2.635, 2.652, 2.67]}, "saddle": {"plane": ["(1 1 1)", "(1 1 1)", null, "(1 -1 -1)", "(1 -1 -1)"], "mean_distance_from_Re_to_its_4_nearest_Rh_Å": [2.4, 2.41, 2.42, 2.429, 2.439], "mean_distance_from_an_empty_site_of_Rh_to_its_neighbours_less_any_that_has_left_its_site_Å": [2.648, 2.662, 2.677, 2.691, 2.705]}, "barrier_eV": [2.785, 2.772, 2.732, 2.641, 2.535]}, "uniaxial_stress_along_[1 0 0]_unless_another_is_named": {"strain_%": [-1.0, 0.0, 1.0], "stress_GPa": [-3.49, 0.0, 3.43], "volume_change_per_unit_strain": 0.39, "lowest_form": {"direction": ["[0 1 0]", null, "[1 0 0]"], "mean_distance_from_Re_to_its_12_nearest_Rh_Å": [2.65, 2.653, 2.656], "mean_distance_from_an_empty_site_of_Rh_to_its_neighbours_Å": [2.631, 2.635, 2.64]}, "saddle": {"direction": ["[1 0 0]", null, "[0 0 1]"], "mean_distance_from_Re_to_its_4_nearest_Rh_Å": [2.422, 2.42, 2.432], "mean_distance_from_an_empty_site_of_Rh_to_its_neighbours_less_any_that_has_left_its_site_Å": [2.673, 2.677, 2.681]}, "barrier_eV": [2.689, 2.732, 2.608]}}, "run_times": ["PBEsol relaxation and search for lower states of the perfect supercell, in the DFT code (108 atoms): 56 s on 32 vCPUs (AMD EPYC).", "PBEsol relaxation and search for lower states, in the DFT code (107 atoms): 313 s on 32 vCPUs (AMD EPYC).", "PBEsol relaxations and searches for lower states under strain of the perfect supercell, in the DFT code, 6 runs (108 atoms): 118 to 421 s each on 32 vCPUs (AMD EPYC).", "PBEsol relaxations and searches for lower states under strain, in the DFT code, 3 runs (107 atoms): 672 to 2,830 s each on 32 vCPUs (AMD EPYC, Intel Xeon).", "PBEsol saddle search, in the DFT code (107 atoms): 668 s on 32 vCPUs (AMD EPYC 9755).", "PBEsol saddle search and search for lower states, in the DFT code (107 atoms): 2,350 s on 32 vCPUs (Intel Xeon).", "PBEsol saddle searches and searches for lower states under strain, in the DFT code, 3 runs (107 atoms): 1,445 to 4,974 s each on 32 vCPUs (AMD EPYC 9755, Intel Xeon).", "r²SCAN relaxation and search for lower states of the perfect supercell, in the DFT code (108 atoms): 114 s on 32 vCPUs (AMD EPYC).", "r²SCAN relaxation and search for lower states, in the DFT code (107 atoms): 1,033 s on 32 vCPUs (AMD EPYC).", "r²SCAN saddle search and search for lower states, in the DFT code (107 atoms): 2,067 s on 32 vCPUs (Intel Xeon).", "RPBE relaxation and search for lower states of the perfect supercell, in the DFT code (108 atoms): 70 s on 32 vCPUs (AMD EPYC).", "RPBE relaxation and search for lower states, in the DFT code (107 atoms): 687 s on 32 vCPUs (Intel Xeon).", "RPBE saddle search and search for lower states, in the DFT code (107 atoms): 1,312 s on 32 vCPUs (Intel Xeon)."]}